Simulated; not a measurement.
{"formula": "Sr2IrPd3Sn4", "space_group": "P-4m2", "property": "barrier to an atom's migration", "of": {"atom": "Sr", "mechanism": "vacancy", "path": "the easiest that leads in all three directions"}, "method": {"name": "r²SCAN in a supercell, on paths from nudged elastic bands in the learned potential PET-MAD", "program": "The DFT code, with UPET 0.3.1 and ASE 3.30 for the paths", "known_error": ""}, "notes": ["The barrier is the least energy, above the lowest form of one isolated vacancy, at which the hops that were found join into one network in three directions. The energy to make the vacancy, its binding to other defects, and zero-point motion are left out.", "The supercell has 80 atoms and repeats every 12.8 Å, with the crystal's lattice held. The vacancy is neutral, since the crystal is a metal.", "The potential's own figures come from structures that the learned potential PET-MAD relaxed and DFT didn't. The potential was trained on r²SCAN.", "The search follows a limited number of forms and hops, and can miss a lower path.", "Fixed settings of the search for hops, unless a run says otherwise: BFGS relaxes the defect's forms to 0.015 eV/Å or for 150 steps, whichever comes first. Each hop is first relaxed halfway along, in up to 5 of the roomiest ways past the atoms in between. Only hops that may bear on a barrier, and a few more, get a band, by one of those ways. Another way gets one only if its middle lies below that band's top, so a lower way can be missed. A band starts with 5 to 9 images between its ends, and has springs of 1 eV/Å² and the improved tangent. FIRE moves it to 0.3 eV/Å or for 25 steps, and then, with its top image climbing and looser limits for the others, to 0.04 eV/Å or for 80 steps. A band that passes a resting place is split there. A top image that hasn't settled is then moved on its own, by BFGS. A hop is given up if its ends relax to other places, if over 0.12 eV/Å is left on its top image, or if an atom jumps over 2.2 Å between images. In a larger cell BFGS relaxes each form and saddle to 0.01 eV/Å or for 110 steps, with a saddle kept from moving along its unstable mode, or along its band if none is found. It counts as lost there if its fastest atom's distance to one of its 4 nearest neighbours changes by over 0.3 Å. Any band still running 120 minutes into the search is stopped, and so is any relaxation at 180 minutes.", "Fixed settings of the denser bands in PET-MAD: up to 12 hops that still have no saddle, and may decide the easiest path or the barrier that was asked for, get such bands from two starts, and keep the lower. Those have 7 to 35 images between their ends, whatever number the run has set, and springs of 5 eV/Å². FIRE moves them whole for up to 250 steps, and only then do their top images climb, by BFGS. They are given up 220 minutes into the search, and in this potential the search's other two limits on time are 180 minutes longer than usual.", "Fixed settings of DFT's correction of a hop: it takes up to 10 quasi-Newton steps, which start from the potential's force constants and move no atom over 0.2 Å. They end once the next is predicted to change the energy by under 0.02 eV, or 0.06 after the last that is allowed, and that change is added. A saddle whose first forces reach 0.15 eV/Å (rms) is also tested by a step off it, if any step is left.", "The values leave out spin–orbit coupling."], "caution": "Some of these results are doubtful; see the notes after them.", "values": {"barrier_in_all_three_directions_eV": 7.28, "hops_calculated_in_DFT": [{"between": "two Sr sites", "length_Å": 9.02, "saddle_above_the_lowest_form_eV": 7.28}], "neighbours_of_the_moving_atom": {"at_the_limiting_saddle": "1 Ir at 2.71 Å, 2 Sn at 3.03 to 3.09 Å and 3 Pd at 3.17 to 3.65 Å", "nearest_other_atom_there": "Sr at 3.27 Å", "nearest_Ir_when_it_is_on_its_lattice_site": "2 at 3.55 Å"}, "by_the_learned_potential_alone": {"barrier_in_all_three_directions_without_size_correction_eV": 6.86, "energies_along_the_limiting_hop_without_size_correction_eV": [0.01, 0.27, 0.92, 0.79, 0.78, 1.23, 1.65, 1.72, 2.55, 3.74, 5.24, 6.86, 5.83, 4.12, 3.63, 2.81, 1.88, 1.82, 1.78, 0.92, 0.91, 0.53, 0.06, 0.04, 0.65, 2.77, 4.56, 5.45, 4.5, 2.36, 0.25, 0.14, 1.42, 2.79, 1.54, 0.2, 0.0], "limiting_hop_bows_by_Å": 3.0}}, "structure": {"cell": {"a": 4.541, "c": 11.115}, "sites": [["Sr", "2g", 0, 0.5, 0.2455], ["Ir", "1a", 0, 0, 0], ["Pd", "1b", 0.5, 0.5, 0], ["Pd", "2g", 0, 0.5, 0.6357], ["Sn", "1c", 0.5, 0.5, 0.5], ["Sn", "1d", 0, 0, 0.5], ["Sn", "2g", 0, 0.5, 0.8766]], "relaxed_in": "r²SCAN", "starting_structure": "a calculated one from the Alexandria database"}, "ground_state": {"method": "r²SCAN", "program": "dft", "energy_above_hull_meV_per_atom": 18, "magnetic_order": "none"}, "notes_on_the_results": {"notes": ["The path passes a resting place that DFT didn't calculate, and that the potential, on a structure that it alone relaxed, puts within 0.04 eV of the lowest form. If DFT had it lower than that form, the barrier would be higher by the difference. The path also needs 1 other kind of hop, with a lower saddle, which this calculation left to the potential. Only hops between Sr's own sites were tried, though in an alloy a path through another element's may be lower. As the potential relaxes it, the path of the 7.28 eV hop bows 3.0 Å, so there may be other ways between its ends, which weren't followed.", "The barrier isn't corrected for the strain between the defect and its periodic copies, which is often worth 0.1 eV. The potential's correction, from a cell of 320 atoms (18.2 Å), wasn't applied, since not every form and saddle could be followed into that cell.", "In the potential, and before any correction for the cell's size, the limiting hop has a resting place on the way, 6.82 eV below the saddle.", "On the potential's vacancy and saddle, r²SCAN found forces of 0.09 eV/Å (rms). Relaxing them in r²SCAN moved atoms by up to 0.18 Å. That took 2 steps for the vacancy and 2 steps for the saddle.", "Of 7 candidate hops, the potential has a finished band for 5. The search dropped 2 of the 7 beforehand, for lying over about 5 eV halfway or for sliding to another resting place. With no correction for the cell's size, it has the limiting hop's top at 6.86 eV. The lowest hops that this calculation left to the potential are one of 4.54 Å along a, with its top at 2.82 eV; another of 4.54 Å along a, at 2.92 eV; one of 6.42 Å along ⟨110⟩, at 4.04 eV by a path that bows 3.4 Å.", "The easiest path, which crosses the crystal along a, or along a like direction in a separate row, takes 2.54 eV with a size correction, by a calculation that rests partly on structures which only the potential relaxed.", "The saddle that limits the potential's easiest path in the larger cell lies there at 2.58 eV, against 2.82 eV in the supercell, so the cell's size may matter more than usual. The potential's own barrier is rough, as any over 3 eV is, since a potential learns few cells that are so squeezed.", "In the supercell the potential has 2.82 eV for the saddle that limits its own easiest path, and on the same structures, with no atom moved, a second potential, PET-OMat, has 2.71 eV."]}, "run_times": {"this_property": ["The learned potential PET-MAD, relaxations and nudged elastic bands for a vacancy's hops, then single points of the smaller cell in PET-OMat (79 atoms, at least 5 paths, minima and saddles relaxed again with 319 atoms): 3.0 h on 16 vCPUs (Intel Xeon).", "The learned potential PET-MAD, finite-difference Hessian to precondition DFT's steps, 2 runs (79 atoms): 69 s each on 4 vCPUs (AMD EPYC).", "r²SCAN single point, 6 runs (79 atoms, 32 k-points): 3.2 to 8.7 min each on 16 vCPUs (Intel Xeon), summing to 30 min.", "Together these used 56 vCPU-hours."]}}